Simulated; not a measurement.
{"formula": "AgAlGeTe4", "space_group": "I-4", "property": "effective masses", "method": {"name": "r²SCAN+rVV10 without spin–orbit coupling or phonons, as the bare bands' conductivity masses, averaged over each edge's carriers at 300 K", "program": "The DFT code and BoltzTraP2 26.3.1", "known_error": "In our tests against HSE06 with spin–orbit coupling, r²SCAN's mean masses were 8% off for the electrons of 12 semiconductors and 13% off for the holes of nine, which were mostly too light."}, "notes": ["A carrier's mass is the harmonic mean over directions.", "The distance to the next band is the least at one k-point, among the states within 0.1 eV of the edge.", "Spin–orbit coupling on its heavy atoms can change the masses markedly.", "Spin–orbit coupling splits a degenerate valence top, and can make the holes' density-of-states mass lighter.", "Coordinates of k are in the reciprocal axes of the conventional cell.", "The remaining notes are on the crystal's structure and ground state.", "r²SCAN+rVV10 puts Cu's and Ag's filled d levels too high, so such a compound's gap is typically 0.6 to 1.1 eV too narrow, and can close.", "With spin–orbit coupling a gap in r²SCAN+rVV10 is usually too narrow, so it needn't be nearer the real one than the gap without."], "values": {"electron_mass_mₑ": 0.41, "electron_masses_by_direction_mₑ": {"in the ab plane": 0.48, "along c": 0.32}, "electron_density_of_states_mass_mₑ": 0.4, "effective_density_of_conduction_states_at_300_K_per_cm3": 6.3e+18, "conduction_bottom_at": "zone-boundary point k = (0, 0, 1)", "distance_to_the_next_conduction_band_eV": 1.43, "hole_mass_mₑ": 0.48, "hole_masses_by_direction_mₑ": {"in the ab plane": 0.46, "along c": 0.55}, "hole_density_of_states_mass_mₑ": 1.1, "effective_density_of_valence_states_at_300_K_per_cm3": 2.8e+19, "valence_top_at": "Γ", "distance_to_the_next_valence_band_eV": 0.0}, "structure": {"cell": {"a": 6.124, "c": 11.541}, "sites": [["Ag", "2a", 0, 0, 0], ["Al", "2c", 0, 0.5, 0.25], ["Ge", "2b", 0, 0, 0.5], ["Te", "8g", 0.2221, 0.2534, 0.6381]], "relaxed_in": "r²SCAN+rVV10", "starting_structure": "a calculated one, made by putting other elements into a structure from the Materials Project or the Crystallography Open Database and relaxing it with the learned potential PET-OMat"}, "ground_state": {"method": "r²SCAN+rVV10", "program": "dft", "energy_above_hull_meV_per_atom": 0, "magnetic_order": "none"}, "notes_on_the_results": {"notes": ["Two bands meet at the valence top."]}, "run_times": {"this_property": ["r²SCAN+rVV10 single point with band energies (7 atoms, 5×5×5 k-mesh, bands at 39 k-points): 16 s on 4 vCPUs (AMD EPYC).", "r²SCAN+rVV10 single point with band energies, 5 runs (7 atoms, 5×5×5 k-mesh): from 12 s to 16 s (both of those: bands at 320 k-points) on 16 vCPUs (AMD EPYC), summing to 71 s.", "BoltzTraP2, band interpolation and Boltzmann transport (7 atoms, 4 bands, 793 irreducible k-points): 26 s on 4 vCPUs (AMD EPYC).", "Together these used 22 vCPU-minutes."]}}